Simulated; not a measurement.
{"formula": "Na3ScF6", "space_group": "P2_1/c", "property": "large polarons", "method": {"name": "r²SCAN, by Fröhlich's model and Feynman's solution of it, from the band masses, the Born charges and the vibrations at Γ", "program": "dft", "known_error": "In our tests on six simple semiconductors and halides, the electrons' coupling lay within 20% of the value that follows from measurements in five (listed by Devreese, arXiv:cond-mat/0004497) and was half of it in CuCl (whose measured phonon we took from memory), and holes, edges of d or f bands and compounds of Pb, Bi or Po weren't tested."}, "notes": ["Masses are in electron masses, at the polar phonons' energy from each band edge, and α is the Fröhlich coupling. The model leaves out short-range forces, which can trap a carrier whatever its α.", "Here k is in the reciprocal vectors of the cell that is given.", "The remaining notes are on the crystal's structure and ground state.", "The gap of a halide in r²SCAN is typically 25 to 35% too narrow, by our tests."], "caution": "Some of these results are doubtful; see the notes after them.", "structure": {"cell": {"a": 5.536, "b": 5.792, "c": 9.666, "beta": 123.73}, "sites": [["Na", "2a", 0, 0, 0], ["Na", "4e", 0.221, 0.0596, 0.7399], ["Sc", "2d", 0.5, 0, 0.5], ["F", "4e", 0.1474, 0.1792, 0.4455], ["F", "4e", 0.2483, 0.7137, 0.4198], ["F", "4e", 0.3966, 0.0682, 0.2681]], "relaxed_in": "r²SCAN", "starting_structure": "a measured one from the Crystallography Open Database"}, "values": {"electron_frohlich_coupling": null, "electron_polaron_binding_meV": null, "electron_polaron_mass_m_e": null, "hole_frohlich_coupling": null, "hole_polaron_binding_meV": null, "hole_polaron_mass_m_e": null, "mean_longitudinal_polar_phonon_meV": 32}, "ground_state": {"method": "r²SCAN", "program": "dft", "energy_above_hull_meV_per_atom": 0, "magnetic_order": "none"}, "notes_on_the_results": {"notes": ["ε∞ is 1.98 and ε₀ is too large to be sure of, and 1/ε∞ − 1/ε₀, as a mean over directions, is 0.442. The longitudinal polar modes that screen most lie between 8 and 72 meV. One mean stands for them only roughly.", "Electrons, at Γ: the conductivity mass is 9.4, and α uses ⟨√m⟩² = 3.4. Summed over the polar modes, α is 18.60, and with a mean phonon of 32 meV the length √(ħ/2mω) is 5.9 Å. The polaron is bound by 1270 meV, and its mass is 20000. The polaron's binding and mass are unsure, since so strongly coupled a carrier may well trap itself and hop, which a large polaron's model doesn't describe. None of these numbers for the electrons counts as a value, since in r²SCAN another valley at a point near k = (0.5, 0.01, 0), or a flat stretch of the band, lies within 0.05 eV of their edge, and the model leaves that out.", "Holes, at a point near k = (0, 0.2, 0.33): their bands are flat in some direction, so they have no mass, and the model doesn't apply.", "The lowest vibration at Γ, at 25 cm⁻¹, is too near zero to tell whether the crystal would distort."]}, "run_times": {"this_property": ["r²SCAN DFPT Γ-point phonons, permittivity and Born charges with their ground state (20 atoms, 36 k-points, further k-points of its own for the field's response): 33 s on 16 vCPUs (AMD EPYC).", "r²SCAN single point with band energies, 3 runs (20 atoms, 36 k-points): from 10 s (bands at 35 k-points) to 31 s (bands at 392 k-points) on 16 vCPUs, summing to 52 s.", "r²SCAN single point with band energies, 4 runs (20 atoms, 36 k-points): from 15 s (bands at 26 k-points) to 21 s (bands at 25 k-points) on 4 vCPUs (Intel Xeon), summing to 74 s.", "Together these used 28 vCPU-minutes."]}}